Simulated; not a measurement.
{"film": "amorphous In–Mg oxide (In:Mg = 5:1)", "defect": "an oxygen vacancy", "series": "Oxygen vacancies in amorphous In–Mg oxide (In:Mg = 5:1), from site to site", "method": "Plane-wave PAW DFT in our DFT code, at the one k-point (¼, ¼, ¼) and at the film's own fixed lattice. r²SCAN found the structures, with the middle of a smooth cutoff at 330 eV in the searches and then at 540 eV. HSE06, DD-PBE0 and HISS are single points at those structures, at 510 eV. DD-PBE0 has 1/ε∞ = 0.254 of exact exchange, by the film's calculated ε∞, and HISS is a double range-separated hybrid. An even number of electrons was relaxed without spin, and then tested for a lower magnetic state in r²SCAN, but in the hybrids only at saddles with a narrow gap. \"HSE06, relaxed\" is no single point, but has each structure converged again in HSE06. At each charge DFT relaxed starting structures about the site, and for a full shell that stayed there a learned potential proposed more. The lowest form at the site was taken, which needn't be the lowest in the cell. Where hops were searched, it then settled, step by step, into any lower minimum that it reaches with its electrons kept, either over less than 0.2 eV or, if that minimum is no hop away, by a way no higher than its lowest hop. Values are for the settled form unless they say otherwise. A vacancy lies at that O site of the perfect film which is left over when all O are matched to those by the least movement, so it can move while trapped electrons stay on some of the same metals. An ionised one often settles at another site, and its main level then includes that move. Annealing, which wasn't done, would let an ionised one find lower sites and the glass close up further about it, and so raise its levels. Where no other start held two electrons, some moved metals or an O by 1 to 3 Å to make room for them, and how fast such a form arises is unknown. A formation energy has the Fermi level at the conduction edge, counts O from ½O₂ and H from ½H₂ at rest, and has Kumagai and Oba's correction for a charge's images. A level (q/q′) is the Fermi level at which those charges tie. Levels are counted from the same method's conduction edge in the perfect cell, with its atoms at rest, so a negative one is in the gap and a positive one in the band. That edge is at Γ, from a 2×2×2 mesh. Electrons that spread over more than a quarter of the atoms are the band's, and give no value. Atoms' shares and charges, lengths and harmonic wavenumbers are r²SCAN's. A free energy adds the ideal gas and three modes for each atom that comes or goes, and no other change in the film's vibrations or edges. To see whether the glass itself had relaxed, each full shell's form was undone, with any missing O put back in the best of up to 25 holes. A form one hop away wasn't, and may include such a gain. It's the end of one of the lowest few hops, and others may end lower. A metal counts as bonded to O and to H within 2.65 and 2.45 Å for In and 2.65 and 2.45 Å for Mg. A bond to O is broken or made if it passes that by 0.15 Å on both sides. Coordinates are in Å from the O, the vacant site, the H or the middle of two H.", "film's_making": "The film is modelled by 6 cubic and periodic cells of 145 atoms, with no surface and no hydrogen of their own. They're fully oxidised (In at +3, Mg at +2), so no cation dopes them, and they have no carriers. A learned potential cooled each from a melt, at 30 K/ps from 1,900 to 700 K, at no pressure. Its cations began mixed at random, and cells so small can't show whether they would separate. 2 more of this film's cells were dropped for beginning to crystallise. r²SCAN relaxed the cells to zero pressure, though a cube keeps a shear stress, mostly of 1 to 2 GPa, and aged them: it put a vacancy (neutral, and +2) or a proton at each O, or a hydride beside each metal atom, relaxed, undid that and relaxed again, and kept forms that were over 0.04 eV lower with no O–O or metal–metal bond. A wider search can still find lower ones. A sputtered or ALD film isn't made so, and its structure may differ.", "known_errors": "A random sample of defects was repeated, across some tens of amorphous oxides of In or Sn with various other cations. At the same structures, 34 r²SCAN levels differed in VASP by 0.03 eV, and 70 formation energies by 0.05 (root mean squares; 2 and 4% of the gap). From each method's conduction edge, 136 levels lay on average 0.53 eV higher in r²SCAN than in the RPA with G₀W₀'s edge, and 0.38 higher in HSE06 (20 and 14% of G₀W₀'s gap). DD-PBE0's and HISS's differed from the RPA's by 2 and 4% of it (root mean squares), though their gaps are 19 and 23% wider. None of those was a one-electron level, or that of a hydroxyl's own search. The following tests are of the same methods in amorphous In–Ga–Zn oxides, and not in this film. At 34 sites r²SCAN's search was repeated with twice the effort and another seed. Of their 60 forms, 49 kept their energy within 0.05 eV. Seven came out lower, by up to 0.4 eV (about 30% of r²SCAN's gap), and four higher, by up to 0.75. Forms in five compositions were relaxed again in cells eight times as large, in r²SCAN at the lower cutoff and with no new search. Some bare vacancies then gave their electrons to the band, and fell by 0.4 to 1.5 eV (30% of r²SCAN's gap or more), so the small cell can hold forms that a film wouldn't. They were all three neutral ones whose filled level lay within 0.3 eV of the conduction edge, three of 13 from there to 0.7, and seven of nine at +1 within 0.6, but none of 13 deeper forms. With electrons kept at the defect, 39 levels moved by 0.05 eV (root mean square; 4% of that gap), and 81 formation energies by 0.06, but 20 others, in which more than five atoms move over 0.5 Å, by 0.18 (15%). Where the ionised vacancy barely stays at its site, how far it settles depends on the search. ", "lab_check": "Nothing that this method gives for defects in this film has been checked against measurements. Against six measured amorphous oxides with Sn or Mg, HSE06's gaps were on average 31% too narrow, and HISS's and DD-PBE0's 12 and 15% off (root mean squares). What follows is of the same method in oxides of In, Ga and Zn alone. We found no measured thermodynamic level or formation energy of this defect in an amorphous film, so those and their trends with composition are unchecked. In crystalline ZnO, each method makes the vacancy deep, with no stable +1 charge, as is observed. Its filled level's depth there was 32% (1.0 eV) less than its absorption peak's energy in HSE06, which misses our bar of 0.8 eV, and 9 to 11% less in DD-PBE0 and HISS. With no bar set, 53 neutral vacancies' filled levels in amorphous InGaZnO₄ were compared with the mean optical depths of states in two sorts of transistor, which were put down to vacancies only by comparison with DFT. On average HSE06's were 17 and 31% too shallow, DD-PBE0's 36 and 13% too deep, and HISS's within 15%. HSE06's gap of amorphous InGaZnO₄ is 21% under measured ones, and DD-PBE0's and HISS's are 8 to 9% over.", "cell": {"atoms": "In50 Mg10 O85", "side_Å": 12.35, "film's_density_g/cm³": 6.47}, "site": "cell 6, site 110 (In3Mg), an O that was chosen at random, apart from its cell's others", "that_O_in_the_perfect_film": {"its_metals_(and_how_many_O_each_has)": "Mg at 2.05 Å (5 O), In at 2.13 Å (5 O), In at 2.19 Å (6 O), In at 2.21 Å (6 O)", "Bader_charge_e": -1.36, "electron's_potential_energy_over_the_mean_at_O_eV": 0.32, "atoms_within_3.5_Å_xyz": "O 0.00 0.00 0.00; Mg 1.79 0.14 1.00; In -2.02 -0.26 0.62; In -0.32 2.13 -0.40; In 0.84 -1.54 -1.35; O -2.17 1.10 -1.18; O 1.55 2.16 0.74; O 1.99 -1.86 0.56; O -1.13 2.04 1.66; O 1.84 0.04 -2.25; O -1.20 -1.75 2.00; O -0.29 -3.08 -0.49; O -0.69 -1.15 -2.96; O 1.56 0.36 2.93; In -0.05 -0.77 3.40"}, "cell's_gap_eV": {"r²SCAN": 1.17, "HSE06": 2.11, "DD-PBE0": 2.83, "HISS": 3.01, "HSE06, relaxed": 2.18}, "calculated_static_permittivity_in_the_correction": 14.6, "charges": [{"charge": "+2", "starting_structures": "27", "film's_change": {"furthest_move": "O by 0.90 Å", "move_over_0.5_Å": "4 O and 2 Mg", "bonds_broken": "4 In–O", "bonds_made": "3 In–O and 2 Mg–O"}, "atoms_within_3.5_Å_xyz": "O -0.61 -1.15 1.68; In -2.11 -0.11 0.75; In -0.29 2.28 -0.42; O 1.46 1.76 0.69; O 1.56 0.21 -1.88; In 0.98 -1.70 -1.48; O -1.99 1.06 -1.04; Mg 2.25 0.02 1.21; O -1.04 2.03 1.60; O 2.10 -1.80 0.44; O -0.26 -3.03 -0.50; O -0.65 -1.17 -2.95; O -3.00 -1.48 -0.68; In 0.66 -3.10 1.49", "formation_energy_eV": {"r²SCAN": 2.21, "HSE06": 2.1, "DD-PBE0": 2.75, "HISS": 3.03, "HSE06, relaxed": 2.16}, "of_which_the_images'_correction_in_r²SCAN_eV": 0.34, "a_lower_form_one_hop_away": {"hop": "the vacancy moves", "barrier_in_r²SCAN_eV": 0.77, "formation_energy_eV": {"r²SCAN": 2.08, "HSE06": 2.18, "DD-PBE0": 2.83, "HISS": 3.28, "HSE06, relaxed": 2.25}}}, {"charge": "+1", "starting_structures": "1, of which 1 gave electrons to the conduction band", "no_form": "r²SCAN found none here, and the hybrids weren't tried."}, {"charge": "0", "starting_structures": "53, of which 44 gave electrons to the conduction band and 9 went to another place or bonding", "no_form": "r²SCAN found none here, and the hybrids weren't tried."}], "level_(+2/0)_from_the_conduction_edge_eV": "None was found: in r²SCAN no starting structure held further electrons at the defect while that stayed at its site, so there it's a shallow donor.", "note_on_the_runs": "A run of rough relaxations has up to four, with the time of all and the steps of the longest.", "run_times": ["rough r²SCAN relaxations of a search, in our DFT code, 32 runs (144 to 145 atoms): 62 to 1,267 s each on 4 vCPUs (AMD EPYC, Intel Xeon).", "relaxations with a learned potential, and not DFT (144 atoms): 5 s on one shared H100.", "r²SCAN relaxation and single point, in our DFT code, 2 runs (144 to 145 atoms): 128 to 436 s each on 8 vCPUs (AMD EPYC, Intel Xeon).", "single points in HSE06, DD-PBE0, HISS, with the search for lower states, in our DFT code, 2 runs (144 to 145 atoms): 37 to 65 s each on one H100.", "HSE06 relaxation and single point, in our DFT code, 2 runs (144 to 145 atoms): 28 to 34 s each on one H100.", "the molecule O₂ in each method, in our DFT code (2 atoms): 59 s on one H200.", "r²SCAN force constants by finite differences, in our DFT code (145 atoms): 301 s on 8 vCPUs (Intel Xeon).", "single points in r²SCAN, HSE06, DD-PBE0, HISS, with the search for lower states, in our DFT code (145 atoms): 100 s on one H100.", "single points in HSE06, with the search for lower states, in our DFT code (145 atoms): 41 s on one H100."]}